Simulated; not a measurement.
{"formula": "Sc3SiC", "space_group": "Cmcm", "property": "magnetic ground state among collinear orders", "method": {"name": "r²SCAN", "program": "dft", "known_error": "On metals with no moment on V to Ni or in an f shell in our tests, it told rightly whether a magnet has a net moment or is an antiferromagnet in 4 of 7, gave moments to 7 of 18 that have no magnetic order, and made weak magnets' moments several times too large. Its competing phases and elements may have used any of our builds. Put on one zero, their energies agreed within 0.13 meV per atom in nine of ten, but about one magnetic run in fifty ended in another state."}, "notes": ["The moments are spins alone, and a site's is that within a sphere whose radius is about 0.4 of its atom's shortest bond.", "A label such as Sc1 counts that element's sites, in the structure's order.", "The polarisation is averaged over about 0.1 eV.", "r²SCAN can give a metal moments that are too large, or that the real one lacks, and can choose the wrong order."], "caution": "Some of these results are doubtful; see the notes after them.", "structure": {"cell": {"a": 3.385, "b": 11.569, "c": 8.847}, "sites": [["Sc", "4c", 0, 0.0508, 0.25], ["Sc", "8f", 0, 0.3725, 0.0464], ["Si", "4c", 0, 0.7469, 0.25], ["C", "4a", 0, 0, 0]], "relaxed_in": "r²SCAN", "starting_structure": "a calculated one from the Alexandria database"}, "values": {"magnetic_order": "ferromagnetic", "kind_of_order_is_decided_in_this_method": false, "net_moment_μB_per_formula_unit": 1.17, "magnetisation_T": 0.16, "site_moments_μB": {"Sc1": 0.2, "Sc2": 0.12, "Si": -0.04}, "spin_polarisation_at_fermi_level_percent": 14, "list_of_orders": [{"order": "parallel spins", "energy_meV_per_magnetic_atom": 0}, {"order": "spins opposed in half of the Sc1–Sc1 pairs at 4.58 Å", "energy_meV_per_magnetic_atom": 5.0}, {"order": "parallel spins (no moment on Sc)", "energy_meV_per_magnetic_atom": 17.6}, {"order": "no moments", "energy_meV_per_magnetic_atom": 31}]}, "ground_state": {"method": "r²SCAN", "program": "dft", "energy_above_hull_meV_per_atom": 51}, "notes_on_the_results": {"notes": ["By their coarse meshes of k-points, the list's energies can be several meV off.", "The crystal lies 51 meV per atom above another structure of this formula, one built by analogy with a form of Sc₃SnC, in space group Pm-3m.", "The magnetic order is undecided, since a rougher run with opposed spins, which are slight within the atomic spheres, ended near or below parallel spins and wasn't followed up. The values are for the lowest of the other states.", "No state is clearly lower than this one, of those found from 12 collinear starts. The list's distances and energies, per Sc, are from rougher runs with fewer k-points, on the structure relaxed from parallel spins. With the two compared states relaxed and with the full k-points, the best other state lies 4.5 meV per Sc higher. One rougher run, whose opposed spins are slight within the atomic spheres, ended 0.3 meV per Sc above parallel spins, and isn't counted among the other states. So parallel spins may lead by less or not at all."]}}